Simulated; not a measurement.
{"formula": "Tl3AsSeS3", "space_group": "P6_3", "property": "electric field gradients and quadrupole couplings", "method": {"name": "r²SCAN+rVV10", "program": "dft", "known_error": "In our tests on 74 crystals, 83 quadrupole couplings of various elements lay typically 10% from the measured ones, and within 25% four times in five, though small ones can be far off."}, "notes": ["The gradients are for atoms at rest. Vzz is the tensor's principal value of largest size. A coupling is the size of eQVzz/h, for the isotope's tabulated quadrupole moment Q (Stone, IAEA, INDC(NDS)-0833, 2021).", "Spin–orbit coupling is left out, which can move the gradients at and beside Tl. In our tests it moved some heavy elements' by next to nothing, and Bi's in Bi₂Se₃ by over half.", "We haven't compared a gradient at Tl with measurement, so the known error doesn't cover it.", "The remaining notes are on the crystal's structure and ground state.", "The gap in r²SCAN+rVV10 is typically 20 to 30% too narrow, by our tests."], "values": {"sites": {"Tl": {"Vzz_1e21_V_per_m2": -14.6, "asymmetry": 0.56}, "As": {"Vzz_1e21_V_per_m2": 0.047, "asymmetry": 0.0, "Vzz_axis": "along c (towards a neighbouring Se)", "isotope": "75As", "quadrupole_coupling_size_MHz": 0.354, "highest_NQR_line_MHz": 0.177}, "Se": {"Vzz_1e21_V_per_m2": 43.6, "asymmetry": 0.0}, "S": {"Vzz_1e21_V_per_m2": 19.4, "asymmetry": 0.14, "isotope": "33S", "quadrupole_coupling_size_MHz": 32.5, "highest_NQR_line_MHz": 16.3}}}, "structure": {"cell": {"a": 9.471, "c": 6.062}, "sites": [["Tl", "6c", 0.0475, 0.3211, 0], ["As", "2b", "1/3", "2/3", 0.3833], ["Se", "2b", "1/3", "2/3", -0.0017], ["S", "6c", 0.1015, 0.4635, 0.4899]], "relaxed_in": "r²SCAN+rVV10", "starting_structure": "a calculated one, made by putting other elements into a structure from the Materials Project or the Crystallography Open Database and relaxing it with the learned potential PET-OMat"}, "ground_state": {"method": "r²SCAN+rVV10", "program": "dft", "energy_above_hull_meV_per_atom": 40, "magnetic_order": "none"}, "notes_on_the_results": {"notes": ["By Löwdin's projections, As's p orbital along the axis of Vzz holds 0.95 electrons, and the two across it 0.91 each on average. These counts move charge from anions to cations, so they compare only between sites with like neighbours, and to about 0.03 electron. In our tests an imbalance of under 0.2 electron followed the gradient poorly."]}, "run_times": {"this_property": ["r²SCAN+rVV10 single point with electric field gradients (16 atoms, 96 k-points): 61 s on 4 vCPUs (Intel Xeon).", "r²SCAN+rVV10 single point (16 atoms, 96 k-points): 77 s on 4 vCPUs (Intel Xeon).", "Together these used 9.2 vCPU-minutes."]}}